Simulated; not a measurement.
{"title": "Electromigration barriers: the Mo adatom on Mo(110)", "crystal": {"formula": "Mo", "structure": "bcc", "space group": "Im-3m (229)", "r²SCAN conventional cell's edges in Å, and its angles": [3.151, 3.151, 3.151, 90.0, 90.0, 90.0]}, "face": "An ideal cut, bare and relaxed, with no search for a reconstruction. Of the 3 densest lattice planes that were compared, this has the lowest r²SCAN surface energy, as the mean of a cut's two sides.", "method": "Plane-wave PAW DFT, in a periodic slab of 75 atoms, 8.8 Å thick, with its lowest layers held, about 15 Å of vacuum and a dipole correction, at the perfect crystal's lattice at 0 K, with no spin–orbit coupling or zero-point energy. The learned potential PET-MAD proposed the starting structures, and gives none of the values. Structures and vibrations are r²SCAN's, without spin, with 0.25 eV of Gaussian smearing and k-points about 0.24 Å⁻¹ apart. Energies are single points on an interpolated mesh that is twice as fine, extrapolated from 0.15 eV of smearing to none, each with a search for lower electronic and magnetic states at 0.30 Å⁻¹. PBEsol and RPBE take those structures, scaled to their own volumes of the crystal. The smooth cutoff's middle is 450 eV in r²SCAN and 360 eV in the others.", "lab_check": "This method missed its lab check. The main method differed from 11 measured barriers of a metal's own adatom, on faces of Al, Cu, Ir, Rh and W, by 22% on average (9 too high), and gave no value for 1 more. Our limit for passing is 20%. Vacancies, formation energies and compounds' faces are unchecked.", "our_tests": "In r²SCAN, on pure metals, larger slabs moved 47 defects' easiest barriers on average by 5% of their mean size (0.29 eV at most, and 8 by over 10%), their formation energies by 10% (0.22 eV, and 22), and 39 activation energies by 4% (0.28 eV, and 7). Denser k-points moved barriers and activation energies by under 1% on average, and δD's prefactor by up to twofold. Compounds' faces weren't tested so. A search can miss a lower form or route. ", "about": "As this defect travels it carries 1 Mo atom with it. A migration barrier is the highest saddle of the lowest route found on which the defect advances without end, over the lowest form that has the same atoms, which needn't lie on that route. How much it carries depends on its number too, so the activation energy adds its formation energy, with atoms taken from or given to the bulk. δD is its number per area in equilibrium, with its vibrations' entropy, times its diffusion coefficient and an atom's volume, on a terrace with no steps or thermal expansion. Neither δD nor the activation energy is given where it forms for under 0.15 eV in this slab, since a face with so cheap a defect wouldn't stay as it was cut. Rates are from classical harmonic transition-state theory, with the forms in equilibrium with each other, and are poor for barriers under about 0.15 eV. All methods use r²SCAN's vibrations of all the free atoms, in which any mode under 0.6 THz counts as that, but for a saddle's unstable one. Diffusion is that of a walk on the listed hops. A hop with no prefactor of its own takes that of r²SCAN's limiting one, and a form with no vibrations of its own takes the entropy of r²SCAN's lowest. The walk's count of parallel paths can be threefold off. The temperatures stand for a working chip, an accelerated test and the hottest step in making its wiring, at zero pressure. The current's force isn't calculated here. Lengths are in Å, volumes in Å³, charges in e and moments in μB. Bader charges are rough, and are left out where the program found their basins unstable.", "search": {"about": "The potential tried the extra atom's hops, alone and in exchange with a neighbour. The defect could have at most two further misplaced atoms or empty sites, within about 5 Å, and no deeper than 1.6 Å. It sought no saddle over 7 eV. r²SCAN screened the likely hops by single points, and refined the lowest routes by climbing-image elastic bands.", "on the potential": {"forms": 1, "elastic bands": 36}, "in r²SCAN": {"single points": 4, "relaxations": 1, "elastic bands": 1}}, "formation energy of its lowest form, eV": {"r²SCAN": 1.19, "PBEsol": 1.28, "RPBE": 1.04, "spread": "0.24 eV, or 20% of their mean size"}, "supercell": [[0.9096, -10.2904, 0.0], [10.0051, 2.5726, 0.0], [0.0, 0.0, 24.0]], "top layers of the clean face, in r²SCAN": {"Mo": {"mean Bader charge": -0.07}}, "forms, with energies over each method's lowest": [{"form": 1, "energy, eV": {"r²SCAN": 0.0, "PBEsol": 0.0, "RPBE": 0.0}, "in r²SCAN": {"parts": [{"part": "Mo adatom", "height over the top": 1.81, "straight beneath": "Mo, 4.0 down", "neighbours": {"Mo": "2 at 2.39, 2 at 2.79"}, "Bader charge": -0.13}], "structure": {"elements, in order": "Mo76", "positions": [[2.7287, -7.7178, 6.5], [3.6382, -6.4315, 8.7279], [1.8191, -5.1452, 6.5], [2.7287, -3.8589, 8.7279], [0.9096, -2.5726, 6.5], [1.8191, -1.2863, 8.7279], [0.0, 0.0, 6.5], [1.8191, -9.0041, 8.7279], [5.4573, -7.7178, 6.5], [6.3669, -6.4315, 8.7279], [4.5478, -5.1452, 6.5], [5.4573, -3.8589, 8.7279], [3.6382, -2.5726, 6.5], [4.5478, -1.2863, 8.7279], [2.7287, 0.0, 6.5], [4.5478, -9.0041, 8.7279], [8.186, -7.7178, 6.5], [9.0955, -6.4315, 8.7279], [7.2764, -5.1452, 6.5], [8.186, -3.8589, 8.7279], [6.3669, -2.5726, 6.5], [7.2764, -1.2863, 8.7279], [5.4573, 0.0, 6.5], [6.3669, 1.2863, 8.7279], [10.0051, -5.1452, 6.5], [0.9096, -6.4315, 8.7279], [9.0955, -2.5726, 6.5], [10.0051, -1.2863, 8.7279], [8.186, 0.0, 6.5], [9.0955, 1.2863, 8.7279], [2.7303, -7.7157, 10.9491], [3.66, -6.4009, 13.1676], [2.7304, -7.7151, 15.3403], [1.814, -5.1431, 10.9516], [2.7244, -3.8487, 13.194], [1.7884, -5.135, 15.3317], [0.9147, -2.5748, 10.9515], [1.8093, -1.2936, 13.1953], [0.9401, -2.5827, 15.3319], [-0.0015, -0.0022, 10.9491], [1.8193, -9.0042, 13.1633], [-0.0019, -0.0026, 15.3401], [5.4611, -7.722, 10.9515], [6.378, -6.4322, 13.1938], [5.4771, -7.7432, 15.3318], [4.5438, -5.1508, 10.9642], [5.4632, -3.8507, 13.201], [4.5328, -5.1664, 15.2881], [3.6384, -2.5748, 10.9568], [4.5349, -1.2772, 13.2033], [3.638, -2.5607, 15.3265], [2.7293, -0.0005, 10.9556], [4.5513, -8.9924, 13.1953], [2.7193, 0.0066, 15.433], [8.1822, -7.7137, 10.9516], [9.092, -6.4434, 13.1952], [8.1662, -7.6923, 15.3317], [7.2744, -5.1458, 10.9567], [8.1988, -3.868, 13.2031], [7.2875, -5.1413, 15.3264], [6.3668, -2.5726, 10.9586], [7.2706, -1.2946, 13.201], [6.3667, -2.5725, 15.3132], [5.4594, 0.0005, 10.9568], [6.3559, 1.2869, 13.1939], [5.446, -0.0038, 15.3265], [10.0045, -5.1448, 10.9555], [0.9196, -6.4242, 13.1952], [10.0142, -5.1517, 15.4326], [9.0954, -2.5705, 10.9568], [10.0094, -1.2965, 13.1937], [9.0955, -2.5844, 15.3264], [8.1899, 0.0056, 10.9642], [9.0739, 1.2555, 13.1676], [8.201, 0.0211, 15.288], [0.9086, 1.2867, 17.1283]]}}}], "hops, with energies likewise": [{"hop": 1, "from form": 1, "to form": 1, "moves": ["Mo goes 2.73 Å"], "saddle, eV": {"r²SCAN": 0.58, "PBEsol": 0.6, "RPBE": 0.56}, "r²SCAN Vineyard prefactor from form 1, THz": 3.1}], "directions": {"along [001]": {"the hops in one period of r²SCAN's route, each in some orientation and sense": [1], "limiting hop": {"r²SCAN": 1, "PBEsol": 1, "RPBE": 1}, "migration barrier, eV": {"r²SCAN": 0.58, "PBEsol": 0.6, "RPBE": 0.56, "spread": "0.03 eV, or 6% of their mean size"}, "activation energy, with its formation, eV": {"r²SCAN": 1.76, "PBEsol": 1.88, "RPBE": 1.61, "spread": "0.27 eV, or 16% of their mean size"}, "rates": {"r²SCAN unstable mode, i THz": 2.0, "r²SCAN Vineyard prefactor from form 1, in the fixed cell, THz": 3.1, "log10 of the passages over one such saddle each way, per second, over the number of defects in the lowest form": {"100 °C": {"r²SCAN": 4.7, "PBEsol": 4.4, "RPBE": 4.9, "spread": 0.5}, "300 °C": {"r²SCAN": 7.4, "PBEsol": 7.2, "RPBE": 7.5, "spread": 0.3}, "400 °C": {"r²SCAN": 8.2, "PBEsol": 8.0, "RPBE": 8.3, "spread": 0.3}}}, "log10 of the defect's own diffusion coefficient at 300 °C, in cm²/s": {"r²SCAN": -7.9, "PBEsol": -8.1, "RPBE": -7.8}, "log10 of δD, in cm³/s": {"100 °C": {"r²SCAN": -33.9, "PBEsol": -35.4, "RPBE": -31.8, "spread": 3.6}, "300 °C": {"r²SCAN": -25.6, "PBEsol": -26.6, "RPBE": -24.2, "spread": 2.4}, "400 °C": {"r²SCAN": -23.3, "PBEsol": -24.1, "RPBE": -22.1, "spread": 2.0}}, "limiting saddle, in r²SCAN": {"moving atoms": [{"element": "Mo", "off the straight line": 0.02, "neighbours": {"Mo": "2 at 2.33, 2 at 3.08"}, "Bader charge": -0.09}], "structure": {"elements, in order": "Mo76", "positions": [[2.7287, -7.7178, 6.5], [3.6382, -6.4315, 8.7279], [1.8191, -5.1452, 6.5], [2.7287, -3.8589, 8.7279], [0.9096, -2.5726, 6.5], [1.8191, -1.2863, 8.7279], [0.0, 0.0, 6.5], [1.8191, -9.0041, 8.7279], [5.4573, -7.7178, 6.5], [6.3669, -6.4315, 8.7279], [4.5478, -5.1452, 6.5], [5.4573, -3.8589, 8.7279], [3.6382, -2.5726, 6.5], [4.5478, -1.2863, 8.7279], [2.7287, 0.0, 6.5], [4.5478, -9.0041, 8.7279], [8.186, -7.7178, 6.5], [9.0955, -6.4315, 8.7279], [7.2764, -5.1452, 6.5], [8.186, -3.8589, 8.7279], [6.3669, -2.5726, 6.5], [7.2764, -1.2863, 8.7279], [5.4573, 0.0, 6.5], [6.3669, 1.2863, 8.7279], [10.0051, -5.1452, 6.5], [0.9096, -6.4315, 8.7279], [9.0955, -2.5726, 6.5], [10.0051, -1.2863, 8.7279], [8.186, 0.0, 6.5], [9.0955, 1.2863, 8.7279], [2.7354, -7.7209, 10.9546], [3.6554, -6.4343, 13.2006], [2.67, -7.7691, 15.3973], [1.8185, -5.147, 10.9585], [2.7404, -3.8504, 13.1894], [1.8026, -5.1565, 15.2868], [0.9185, -2.5759, 10.9449], [1.8275, -1.2854, 13.1903], [0.9496, -2.6244, 15.3327], [0.0023, -0.0021, 10.9493], [1.8217, -8.9755, 13.1923], [0.0222, -0.0939, 15.3298], [5.4573, -7.7178, 10.9597], [6.3714, -6.4403, 13.2187], [5.4572, -7.7178, 15.3546], [4.5492, -5.1519, 10.964], [5.4592, -3.8651, 13.1985], [4.5409, -5.18, 15.3205], [3.6403, -2.5738, 10.9546], [4.5459, -1.2801, 13.1985], [3.6435, -2.5708, 15.3186], [2.7282, 0.0036, 10.9609], [4.5432, -8.9952, 13.2187], [2.7459, -0.0229, 15.3616], [8.1791, -7.7147, 10.9546], [9.0928, -6.4601, 13.1922], [8.2445, -7.6666, 15.3973], [7.2768, -5.1488, 10.961], [8.1775, -3.8598, 13.1904], [7.2592, -5.1225, 15.3616], [6.3647, -2.5714, 10.9546], [7.2646, -1.2948, 13.1894], [6.3614, -2.5744, 15.3186], [5.4558, 0.0067, 10.964], [6.3496, 1.2891, 13.2007], [5.4641, 0.0347, 15.3205], [10.0027, -5.1431, 10.9493], [0.9291, -6.3941, 13.1425], [9.9827, -5.0512, 15.3297], [9.0865, -2.5693, 10.9449], [10.005, -1.2863, 13.1828], [9.0554, -2.5207, 15.3327], [8.1865, 0.0018, 10.9585], [9.0759, 1.2489, 13.1425], [8.2024, 0.0113, 15.2868], [-0.4548, 1.2864, 17.1466]]}}}, "across [001]": {"the hops in one period of r²SCAN's route, each in some orientation and sense": [1], "limiting hop": {"r²SCAN": 1, "PBEsol": 1, "RPBE": 1}, "energies and rates": "the same as along [001]", "log10 of the defect's own diffusion coefficient at 300 °C, in cm²/s": {"r²SCAN": -7.6, "PBEsol": -7.8, "RPBE": -7.5}, "log10 of δD, in cm³/s": {"100 °C": {"r²SCAN": -33.6, "PBEsol": -35.1, "RPBE": -31.5, "spread": 3.6}, "300 °C": {"r²SCAN": -25.3, "PBEsol": -26.3, "RPBE": -23.9, "spread": 2.4}, "400 °C": {"r²SCAN": -23.0, "PBEsol": -23.8, "RPBE": -21.8, "spread": 2.0}}}}, "repeated in a wider and thicker slab of 126 sites, with no vibrations": {"formation energy, eV": {"r²SCAN": 1.15, "PBEsol": 1.21, "RPBE": 0.99}, "migration barrier, eV": {"along [001]": {"r²SCAN": 0.59, "PBEsol": 0.62, "RPBE": 0.57}, "across [001]": {"r²SCAN": 0.59, "PBEsol": 0.62, "RPBE": 0.57}}}, "for reference, copper's adatom on (111), calculated alike": {"migration barrier, eV": {"r²SCAN": 0.05, "PBEsol": 0.05, "RPBE": 0.05}, "activation energy, with its formation, eV": {"r²SCAN": 0.94, "PBEsol": 0.99, "RPBE": 0.75}}, "run_times": ["r²SCAN relaxation of the crystal, and its stresses in each functional, in the DFT code (1 atoms): 15 s on 16 vCPUs (AMD EPYC).", "r²SCAN relaxation of the clean face in the DFT code, 2 runs (5 to 6 atoms): 7 to 8 s each on 16 vCPUs (AMD EPYC).", "r²SCAN relaxation (75 atoms): 22 s on 16 vCPUs (AMD EPYC).", "r²SCAN single point, with a search for lower electronic states, in the DFT code, 6 runs (75 to 127 atoms): 23 to 52 s each on one H200.", "PBEsol single point, with a search for lower electronic states, in the DFT code, 6 runs (75 to 127 atoms): 13 to 26 s each on one H200.", "RPBE single point, with a search for lower electronic states, in the DFT code, 6 runs (75 to 127 atoms): 14 to 24 s each on one H200.", "r²SCAN vibrations in the DFT code, 3 runs (75 to 76 atoms): 18 to 208 s each on one H200.", "search for forms and paths on a learned potential, 2 runs (76 to 127 atoms): 209 to 328 s each on 16 vCPUs (AMD EPYC).", "r²SCAN single points on proposed structures in the DFT code, 2 runs (76 to 127 atoms): 14 to 15 s each on one H200.", "r²SCAN relaxation, 3 runs (76 to 127 atoms): 14 to 16 s each on one H200.", "r²SCAN climbing-image elastic band in the DFT code, 2 runs (76 to 127 atoms): 38 to 60 s each on one H200."]}